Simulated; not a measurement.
{"formula": "Cu2ZnSiS4", "space_group": "I-42m", "property": "point defect", "of": {"defect": "Pm on Cu's site"}, "method": {"name": "r²SCAN supercell at one k-point, searched from several starting structures in PBEsol, corrected for its size, and set against HSE06's band edges, with the 4f electrons of Pm held in the core, as many as Pm³⁺ has", "program": "VASP 6.6.1, with our DFT code for the band edges and the permittivity, and pydefect 0.10.1 for the correction", "known_error": "This sort of defect wasn't checked systematically, but donors' levels deeper than 0.1 eV were 0.4 eV from measured ones on average, and anion vacancies' 0.6 eV; any level at which the 4f shell of Pm gains or loses an electron is missing, and so is any charge that needs one; formation energies were 0.5 eV off for Schottky and Frenkel pairs, nearly all in halides, and a like calculation of neutral oxygen vacancies was 0.8 eV off."}, "notes": ["Charges from +2 to −4 were calculated, in a supercell of 48 atoms whose images lie 9.8 Å apart. There, at one mean-value k-point, away from Γ, VASP relaxed 23 defect structures with PBEsol, and then, with r²SCAN, the best at each charge that the defect held. A relaxation stops, often at its first step in the second functional, once it is predicted to gain under 4 meV more in the first or 8 meV in the second, and that gain is counted. One that runs out of steps may have up to 50 meV left. The size correction (after Kumagai and Oba) uses a static permittivity of 8.4 to 9.4 by axis.", "Only the nearest neighbours are listed, so longer bonds may be left out.", "The remaining notes are on the crystal's structure and ground state.", "r²SCAN puts Cu's and Ag's filled d levels too high, so such a compound's gap is typically 0.6 to 1.1 eV too narrow, and can close."], "caution": "Some of these results are doubtful; see the notes after them.", "values": {"stable_charges": null, "transition_levels": null, "formation_energy_with_fermi_level_at_valence_band_top_eV": null, "formation_energy_with_fermi_level_in_mid_gap_eV": null}, "structure": {"cell": {"a": 5.225, "c": 10.486}, "sites": [["Cu", "4d", 0, 0.5, 0.25], ["Zn", "2a", 0, 0, 0], ["Si", "2b", 0, 0, 0.5], ["S", "8i", 0.2333, 0.2333, 0.3772]], "relaxed_in": "r²SCAN", "starting_structure": "a calculated one from the Alexandria database"}, "ground_state": {"method": "r²SCAN", "program": "our DFT code", "energy_above_hull_meV_per_atom": 0, "magnetic_order": "none"}, "notes_on_the_results": {"notes": ["The band edges are HSE06's, by our DFT code, 2.5 eV apart. Aligned by the mean electrostatic potential, HSE06's valence-band top lies 0.73 eV below r²SCAN's, and its conduction-band bottom 0.15 eV above r²SCAN's, whose gap is 1.67 eV with the supercell's settings. Unless it is said below, a deep level stays put while those edges move, so its depth changes by that edge's shift.", "The defect's levels aren't settled, since at a charge of −3 and −4 the whole cell rearranged. Started from the same rearrangement, the perfect supercell gains nothing that matters in PBEsol, so the rearrangement is the defect's own, and reaches too far for this cell.", "The study goes on without counting those runs of the defect, so none of the numbers below is settled. That leaves no calculated state at a charge of −3, though one there may be stable. It may lie far lower, so any formation energy below may be far too high, and any charge beyond those that were calculated is a guess. As the Fermi level rises through the gap, the defect's charge goes from +2 to +1, then 0, then −2. (+2/+1) lies 1.55 eV above the valence-band top and 1.00 eV below the conduction-band bottom: its electron traps itself on a single Pm (one with 4 S neighbours). That comes from the closed shell's own orbital, counted from the band edge, which avoids the self-interaction that spreads such a carrier. This level moves with that edge, so HSE06's shift is no part of its depth. (+1/0) isn't settled: it comes out 2.00 eV above the valence-band top and 0.54 eV below the conduction-band bottom, but would move towards the trapped electron's level by as much as that one is too deep. The crossing (+2/0) doesn't depend on that, and lies 1.78 eV above the valence-band top. (0/−2) lies 2.05 eV above the valence-band top and 0.50 eV below the conduction-band bottom. It takes more than one electron at once (negative U), and there the charge −1 lies 0.30 eV higher.", "At a charge of +2, it has 4 S at 2.62 Å, where Cu had 4 S at 2.28 Å. At a charge of 0, it has 4 S at 2.54 to 2.83 Å and 1 Si at 2.80 Å, where Cu had 4 S at 2.28 Å, and lies 0.7 Å off the site, and one S atom has moved 0.8 Å away from the defect's site. At a charge of −2, it has 5 S at 2.66 to 2.88 Å and 1 Si at 2.92 Å, where Cu had 4 S at 2.28 Å, and lies 0.9 Å off the site, and 2 S atoms have moved 1.3 to 1.4 Å off their sites. At a charge of +1 the defect has the trapped electron. 69% of its orbital is on one Pm. The Pm's 4 bonds to S, of 2.62 Å, lengthen by 0.02 Å.", "Formation energy, not settled: 4.08 eV with the Fermi level in mid-gap (1.54 eV at the valence-band top and 4.09 eV at the conduction-band bottom), under the conditions of growth that favour the defect most, with chemical potentials, counted from the elements at 0 K, of −4.70 eV for Pm and −0.06 eV for Cu, in equilibrium with solid Cu₄Si from our own calculations, solid SiS₂ from the Materials Project, solid ZnS from the Materials Project and solid Pm₃CuSiS₇ (structure by analogy).", "At a charge of +1 the defect can capture a hole from the valence-band top, which frees 1.55 eV. Its luminescence isn't settled, since its levels aren't, so these numbers are only for information. The atoms then move, by 1.1 amu^½ Å in mass-weighted distance, and give 0.12 eV to phonons, so the emission peaks at 1.42 eV. Of that relaxation, 0.08 eV is the correction for the cell's size, mostly for the ions' polarisation beyond it. The motion and its forces are only those within the cell. They relax too little within the cell for the phonons' energy to be told from noise, but by a classical estimate the band is 0.19 eV wide at half its height at 300 K. As it came, that energy is 38 meV, for a Huang–Rhys factor of 3.2, which is only for information. The two states' parabolas cross 4.1 eV up, which is the classical barrier to capture without light. Any error in HSE06's gap passes into these energies.", "At a charge of −3 and −4 at least one starting structure didn't settle, or rearranged the whole cell, and is left out. The 4f electrons of Pm are held in the core, so any band edge, level or trapping that they would bring is left out.", "These further numbers aren't settled. States at a charge of −3 and −4 aren't counted, since the whole cell rearranged. If they are counted, then by r²SCAN's own states, at +2, +1, 0, −1, −2, −3 and −4, without the trapped one, the uncounted state at a charge of −3 misses being stable by 0.74 eV, and the uncounted state at a charge of −4 misses being stable by 1.31 eV.", "Another form of this crystal is 4 meV per atom lower, so this one may be unstable to a distortion that this supercell can't hold."]}, "run_times": {"this_property": ["Our DFT code, r²SCAN single point (8 atoms, 75 k-points): 6 s on 4 vCPUs (AMD EPYC).", "Our DFT code, HSE06 single point with band energies (8 atoms, 75 k-points, bands at 3 k-points): 46 s on 16 vCPUs (AMD EPYC).", "Our DFT code, r²SCAN single point with band energies (8 atoms, 147 k-points, bands at 4 k-points): 6 s on 4 vCPUs (AMD EPYC).", "Our DFT code, r²SCAN DFPT Γ-point phonons, permittivity and Born charges with their ground state (8 atoms, 5×5×5 k-mesh, further k-points of its own for the field's response): 24 s on 16 vCPUs (AMD EPYC).", "pydefect, finite-size charge corrections, 32 runs: 2 to 3 s each on 4 vCPUs, summing to 68 s.", "Its runs, timed or not, include those on the perfect crystal, and any on an element, but not those behind its hull of competing phases."]}}